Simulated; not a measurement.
{"formula": "WCoP", "space_group": "Pnma", "property": "relaxed structure and formation energy", "method": {"name": "r²SCAN", "program": "our DFT code", "known_error": "On compounds other than oxides and halides in our tests, it missed measured formation enthalpies by 0.06 eV per atom and volumes by 1.6% on average. Its competing phases and elements may have used one too. Put on one zero, their energies agreed within 0.13 meV per atom in nine of ten, but about one magnetic run in fifty ended in another state."}, "notes": ["A learned potential took the relaxation's first steps, and DFT finished it. No distortion of lower symmetry was looked for, except any that an order of spins or orbitals brings, so the crystal may be unstable against one.", "The values with spin–orbit coupling rest on a further run, with no atom moved. All the others leave it out. In our tests on six compounds, our DFT code and VASP differed by 0.01 eV per atom on average in the coupling's effect on the formation energy.", "The hull is built from a list of measured and predicted phases of these elements, in the same method. Most of those were relaxed by a learned potential and then loosely by DFT, which in a few left the potential's cell as it was.", "In our tests the cohesive energies of 22 transition metals missed by 0.4 eV per atom on average, and a compound carries its elements' errors in proportion.", "The states at the Fermi level are averaged over about 0.1 eV.", "The formation energy is relative to bcc W, ferromagnetic fcc Co (lower in r²SCAN than its usual form) and black P (measured enthalpies usually start from red P or else from white P, which lies higher).", "r²SCAN puts the magnetic metals Cr, Fe and Co too low in energy beside many of their compounds, so one that has been made can seem unstable, most of all where that element is among its competing phases. In our tests, the formation energies of CoSb, Co₂P, Zr₂Co, HfCo₂, FeGe, FeSi and Cr₃Si lay about 0.1 to 0.2 eV per atom above measured ones, but those of Pt's alloys with Cr or Fe (CrPt₃, FePt, FePt₃ and Fe₃Pt) lay about as far below."], "structure": {"cell": {"a": 5.751, "b": 3.732, "c": 6.679}, "sites": [["W", "4c", 0.0333, 0.25, 0.1682], ["Co", "4c", 0.1396, 0.25, 0.569], ["P", "4c", 0.2681, 0.25, 0.8786]], "relaxed_in": "r²SCAN", "before_relaxation": {"source": "a calculated one from the Materials Project", "space_group": "Pnma", "cell": {"a": 5.756, "b": 3.731, "c": 6.686}, "sites": [["W", "4c", 0.0334, 0.25, 0.1683], ["Co", "4c", 0.1399, 0.25, 0.5692], ["P", "4c", 0.2682, 0.25, 0.8791]]}}, "values": {"formation_energy_eV_per_atom": -0.366, "energy_above_hull_meV_per_atom": 7, "cohesive_energy_eV_per_atom": 5.73, "band_gap_eV": 0.0, "states_at_fermi_level_per_eV_per_atom": 0.37, "unenhanced_sommerfeld_coefficient_mJ_per_K2_per_mol_of_atoms": 0.88, "density_g_per_cm3": 12.68, "volume_Å3_per_atom": 11.95, "magnetic_order": "none", "formation_energy_with_spin_orbit_eV_per_atom": -0.35, "band_gap_with_spin_orbit_eV": 0.0, "states_at_fermi_level_with_spin_orbit_per_eV_per_atom": 0.39, "dimensions_of_bonding": 3, "is_polar": false, "nearest_neighbours_Å": {"Co–P": 2.16, "W–P": 2.36}, "neighbours": {"W": "5 P (1 at 2.36, 2 at 2.57 and 2 at 2.60 Å), 6 Co (2 at 2.73, 3 at 2.75 and 1 at 2.76 Å) and 4 W (2 at 2.95 and 2 at 3.08 Å) [1 more P at 3.39 Å]", "Co": "4 P (1 at 2.16, 1 at 2.20 and 2 at 2.32 Å), 2 Co at 2.63 Å and 6 W (2 at 2.73, 3 at 2.75 and 1 at 2.76 Å) [CoP₄ tetrahedron, angles 100 to 116°]", "P": "4 Co (1 at 2.16, 1 at 2.20 and 2 at 2.32 Å) and 5 W (1 at 2.36, 2 at 2.57 and 2 at 2.60 Å)"}, "lowest_mixture_of_other_formulas": [{"formula": "WCoP2", "space_group": "P6_3/mmc", "share_of_atoms": 0.444, "formation_energy_eV_per_atom": -0.499, "structure_is_from": "OQMD"}, {"formula": "Co2P", "space_group": "Fm-3m", "share_of_atoms": 0.333, "formation_energy_eV_per_atom": -0.455, "structure_is_by_analogy": true}, {"formula": "W", "share_of_atoms": 0.222}], "energy_above_that_mixture_meV_per_atom": 7}, "notes_on_the_results": {"notes": ["Through its 5 P, W shares edges with 6 W and 6 Co, and corners with 8 W (W–P–W 134 to 139°) and 8 Co. Through its 4 P, Co shares edges with 6 W and 2 Co, and corners with 8 W and 8 Co (Co–P–Co 107 to 126°).", "The Co₂P in the mixture lies 50 meV per atom below a measured form, which is in space group Pnma (COD 9009202).", "Another structure of this formula, one built by analogy in space group P-62m, lies 2 meV per atom above the crystal, which counts as a tie, and has nearly the same volume.", "The relaxed crystal is itself among the listed phases, one from the Materials Project, and the Materials Project or the COD lists a sample in its space group.", "No lower state came from starting with parallel or opposed spins."]}, "run_times": {"relaxation_and_ground_state": ["Our DFT code, r²SCAN single point, 9 runs (12 atoms): from 9 s (224 k-points, light settings) to 30 s (224 k-points, spin-polarised, light settings) on 4 vCPUs (AMD EPYC), summing to 3.0 min.", "Our DFT code, r²SCAN single point, 3 runs (spin-polarised, light settings): from 10 s (12 atoms, 224 k-points) to 19 s (24 atoms, 120 k-points) on 16 vCPUs (AMD EPYC), summing to 47 s.", "Our DFT code, r²SCAN relaxation (12 atoms, 280 k-points, 7 steps): 11 s on 16 vCPUs (AMD EPYC).", "Our DFT code, r²SCAN single point with band energies (12 atoms, 320 k-points, bands at 256 k-points): 8 s on 16 vCPUs (AMD EPYC).", "Our DFT code, r²SCAN single point with density of states (12 atoms, 160 k-points, 1,280-point k-mesh for the density of states): 7 s on 16 vCPUs (AMD EPYC).", "Our DFT code, r²SCAN+SOC single point with density of states (12 atoms, 160 k-points, 1,280-point k-mesh for the density of states): 40 s on 16 vCPUs (AMD EPYC).", "Together these used 42 vCPU-minutes."]}}